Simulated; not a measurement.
{"formula": "MnSc2NpO8", "space_group": "Cmmm", "property": "band gap", "method": {"name": "HSE06, without phonons or spin–orbit coupling", "program": "dft", "known_error": "We have no test on such magnets, and in our tests on four magnetic dioxides of actinides HSE06 missed the measured gap by 0.3 eV on average."}, "notes": ["Whether the gap is direct is judged in the zone of the magnetic cell, which is twice as large as the crystal's primitive cell and folds its bands.", "Excitations within a partly filled d shell can absorb light far below this gap.", "Spin–orbit coupling, which is left out, splits a partly filled f shell, and may change this gap markedly.", "The remaining notes are on the crystal's structure and ground state.", "A partly filled 5f shell has several states in r²SCAN, and a calculation can end in one that is up to 0.1 eV per atom above the lowest, with another gap and another ranking of the magnetic orders.", "The ground state's moments on neptunium are the spins alone, without the orbital moments that spin–orbit coupling brings. The real moments on neptunium, and their order, may be quite different, or they may vanish.", "r²SCAN puts the filled 5f levels of neptunium too high and the empty ones too low, so the real gap may be much wider than r²SCAN's, as it was by 1.5 to 2 eV in our tests of three dioxides.", "r²SCAN can choose the wrong magnetic order, or give one to a crystal that really has none."], "structure": {"cell": {"a": 6.586, "b": 6.815, "c": 6.303}, "sites": [["Mn", "2a", 0, 0, 0], ["Sc", "4l", 0, 0.5, 0.2322], ["Np", "2d", 0, 0, 0.5], ["O", "4g", 0.2864, 0, 0], ["O", "4h", 0.3035, 0, 0.5], ["O", "8n", 0, 0.1851, 0.2336]], "relaxed_in": "r²SCAN", "starting_structure": "a calculated one from the Alexandria database"}, "values": {"band_gap_eV": 2.62, "gap_type": "indirect", "least_direct_gap_eV": 2.84, "band_gap_with_spin_orbit_eV": null}, "ground_state": {"method": "r²SCAN", "program": "dft", "energy_above_hull_meV_per_atom": 60, "band_gap_eV": 1.53, "band_gap_with_spin_orbit_eV": 1.43, "magnetic_order": "antiferromagnetic"}, "notes_on_the_results": {"notes": ["HSE06 with spin–orbit coupling isn't set up here for magnets. The change that the coupling makes in r²SCAN would leave a gap of 2.52 eV, but what it does to this partly filled shell there needn't hold in HSE06."]}, "run_times": {"this_property": ["HSE06 single point with band energies, 2 runs (24 atoms, 30 k-points, bands at 10 k-points, spin-polarised): 9.4 to 11 min each on 16 vCPUs (Intel Xeon).", "PBEsol+U single point, 2 runs (24 atoms, 12 k-points, spin-polarised): 34 to 43 s each on 4 vCPUs (Intel Xeon).", "PBEsol+U search for the lowest filling of the orbitals (24 atoms, 12 k-points, spin-polarised, light settings): 72 s on 4 vCPUs (Intel Xeon).", "Together these used 5.6 vCPU-hours."]}}